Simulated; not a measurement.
{"formula": "Ta3SBr7", "space_group": "Cm", "property": "band gap under pressure", "method": {"name": "r²SCAN+rVV10, from cells of slightly less and more volume with the shape and atoms relaxed, at 0 K", "program": "dft", "known_error": "In our tests of r²SCAN on nine mostly stiff crystals without moments, the gap's dE/d ln V was on average 1.0 eV from the measured one and its dE/dP 7 meV per GPa, though a soft crystal's error per GPa can be many times that."}, "notes": ["Its molecules, chains or layers are only weakly bound to one another, so the modulus, and any slope per GPa, is rough.", "The slopes leave out spin–orbit coupling, which can change them."], "caution": "Some of these results are doubtful; see the notes after them.", "values": {"gap_slope_with_pressure_meV_per_GPa": -0.1, "gap_slope_with_log_volume_eV": 0.0, "least_direct_gap_slope_with_log_volume_eV": -0.08, "hydrostatic_bulk_modulus_GPa": 28.9}, "structure": {"cell": {"a": 12.271, "b": 7.081, "c": 8.775, "beta": 133.88}, "sites": [["Ta", "2a", 0, 0, 0], ["Ta", "4b", 0.2015, 0.2007, 0.0014], ["S", "2a", -0.0016, 0, 0.7253], ["Br", "2a", 0.4367, 0, 0.2709], ["Br", "2a", 0.5209, 0, 0.7766], ["Br", "2a", 0.91, 0, 0.2203], ["Br", "4b", 0.1819, 0.2534, 0.2686], ["Br", "4b", 0.2736, 0.2463, 0.7758]], "relaxed_in": "r²SCAN+rVV10", "starting_structure": "a calculated one from the Materials Project"}, "ground_state": {"method": "r²SCAN+rVV10", "program": "dft", "energy_above_hull_meV_per_atom": 0, "band_gap_eV": 1.0, "band_gap_with_spin_orbit_eV": 1.0, "magnetic_order": "none"}, "notes_on_the_results": {"notes": ["With 2% less and more volume (steps of 0.02 in ln V), and the shape and atoms relaxed, the pressure changes by +0.64 and −0.51 GPa, which is a bulk modulus of 28.9 GPa. Each 1% of volume changes a by 0.14%, b by 0.14% and c by 0.43%, and the angles too.", "The r²SCAN+rVV10 gap changes by +1 meV when squeezed and by +1 meV when stretched, so dE/d ln V is 0.00 eV and dE/dP is −0.1 meV per GPa. The two sides differ, so that slope is rough.", "The least direct gap changes by +3 meV when squeezed and by −1 meV when stretched, so its dE/d ln V is −0.08 eV and its dE/dP is 2.9 meV per GPa. The two sides differ, so that slope is rough.", "A slope of under 1 eV in the volume is within the method's error, so even its sign is unsure.", "The remaining notes are on the crystal's structure and ground state.", "At its size, the gap in r²SCAN+rVV10 is typically 20 to 40% too narrow, by our tests, and can be under half the real one."]}, "run_times": {"this_property": ["r²SCAN+rVV10 relaxation in a fixed cell, 9 runs (11 atoms, 162 k-points): from 10 s (1 step) to 26 s (5 steps) on 16 vCPUs (AMD EPYC), summing to 2.9 min.", "r²SCAN+rVV10 single point with band energies, 3 runs (11 atoms, 32 k-points, bands at 27 k-points): 20 to 21 s each on 4 vCPUs (AMD EPYC), summing to 62 s.", "Together these used 50 vCPU-minutes."]}}